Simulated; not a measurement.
{"formula": "NiO", "space_group": "Fm-3m", "property": "each d shell's own U and V, and the gap and moments with them", "method": {"name": "linear response for U and V, starting from the crystal as relaxed in r²SCAN+U (U = 2.4 eV on Ni)", "program": "dft", "settings": {"element": "Ni"}, "run_in": "PBEsol+U+V", "as_run": ["The DFT code calculated U and V by linear response in PBEsol, in the ground state's magnetic order and with no atom moved, and repeated that until they were self-consistent."], "by_quantity": ["band gap, spin moment of Ni: PBEsol with its own U and V"], "in_general": "U, the repulsion within a d shell, and V, that with the ligands' p shells, come from their occupations' response to shifted levels, self-consistently in PBEsol, on the ground state's structure and magnetic order. A U belongs to its functional and orbitals, here the 2+ ions'. Gaps missed measured ones by 0.7 eV on average. A 3d oxide's valence top can be falsely O p, as in LiCoO₂. The DFT code calculates the states, their responses and each U and V. Our own scripts take means, gaps and orbitals' shares from its outputs, and the middle of any V that it gives only as a range.", "caveats": ["U and V are calculated, but the orbitals on which they act were chosen here partly for giving gaps nearer to some measured ones, perhaps including this crystal's."]}, "notes": ["The DFT code calculated U and V by linear response in PBEsol, in the ground state's magnetic order and with no atom moved, and repeated that until they were self-consistent."], "structure": {"cell": {"a": 4.183}, "sites": [["Ni", "4a", 0, 0, 0], ["O", "4b", 0.5, 0.5, 0.5]], "relaxed_in": "r²SCAN+U (U = 2.4 eV on Ni)", "starting_structure": "a measured one from the Crystallography Open Database"}, "values": {"mean_U_by_linear_response_in_eV": 7.51, "mean_V_to_the_ligands_by_linear_response_in_eV": 0.69, "band_gap_by_PBEsol+U+V_in_eV": 3.1, "largest_moment_of_an_atom_by_PBEsol+U+V_in_μB": 1.67, "d_share_of_the_valence-band_top_by_PBEsol+U+V_in_%": 15}, "notes_on_the_results": {"notes": ["U: Ni 7.51 eV. V: Ni–O 0.69 eV at 2.09 Å.", "Raising the d levels of one Ni atom drives electrons out of its shell at 0.0764 per eV with the potential held, and at 0.0490 once the other electrons have responded. U is roughly the difference of those two rates' reciprocals.", "Occupations of the natural d orbitals, out of 1: Ni, 8.24 electrons, majority 1.00 × 5 and minority 0.99 × 3, 0.14 × 2.", "Band gap: U and V give 3.10 eV, the same U alone gives 3.08 eV, and plain PBEsol gives 0.71 eV.", "Moments within atomic spheres, with U and V, with the same U alone and with neither, in turn: Ni 1.67, 1.70 and 1.31 μB.", "Within 0.3 eV of the k-mesh's band edges, the valence band is 84% O p and 15% Ni d, and the conduction band almost wholly of other orbitals than Ni d and O p. Here d is counted on the 2+ ions' orbitals, and the other orbitals are all the rest, such as s bands and the other cations' empty shells. So large a U sinks the filled d levels too far: the top came out mostly O p even in oxides whose real top is a 3d shell's, such as LiCoO₂, so this can't show whether the real top is d or p."]}, "run_times": {"this_calculation": ["PBEsol+U+V self-consistent Hubbard parameters by DFPT with ground states and bands (4 atoms, 32 k-points, 16-point q-mesh, spin-polarised): 61 s on 4 vCPUs (Intel Xeon)."]}}